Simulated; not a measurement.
{"formula": "ZrB2", "space_group": "P6/mmm", "property": "dilute substitutional solute", "of": {"solute": "La", "on_the_site_of": "Zr"}, "method": {"name": "r²SCAN supercell, relaxed in a fixed cell and corrected for its strain", "program": "dft", "known_error": "In pure non-magnetic metals, plain r²SCAN missed 22 measured heats of solution by 0.13 eV on average and up to 0.5, 32 changes of volume by 0.6 Å³ and up to 3.8, with transition metals' the worst, and 18 bindings with a vacancy by 0.07 eV and up to 0.2, and all three heats at saturation were 0.3 to 0.7 eV too high; no compound was checked."}, "notes": ["One atom of La took the place of one of Zr in a supercell of 81 atoms that repeats every 9.5 Å, and the atoms were relaxed in the fixed cell."], "structure": {"cell": {"a": 3.168, "c": 3.551}, "sites": [["Zr", "1a", 0, 0, 0], ["B", "2d", "1/3", "2/3", 0.5]], "relaxed_in": "r²SCAN", "starting_structure": "a measured one from the Crystallography Open Database"}, "values": {"replaces": "Zr", "heat_of_solution_from_its_element_eV": 1.0, "chemical_potential_of_the_replaced_atom_for_that_heat_from_its_element_eV": -3.19, "heat_of_solution_at_saturation_eV": 2.56, "change_of_volume_Å3_per_solute_atom": 11.7, "strongest_binding_with_a_neighbouring_vacancy_that_is_not_rare_at_that_chemical_potential_eV": null}, "ground_state": {"method": "r²SCAN", "program": "dft", "energy_above_hull_meV_per_atom": 0, "magnetic_order": "none"}, "notes_on_the_results": {"notes": ["With a vacancy of Zr at 3.17 Å, a check fails. It seems to shift the Fermi level of so small a supercell, which can make its energy far too high. So any figure below for the binding energy is only as calculated, and doesn't count as a value.", "Its heat of solution on Zr is 1.00 eV, counted from double hcp La (space group P6_3/mmc). That is for the growth of the host that favours the solute most, with a chemical potential, counted from the element at 0 K, of −3.19 eV for Zr, in equilibrium with elemental B. At saturation the heat on Zr is 2.56 eV, with chemical potentials, counted from the elements at 0 K, of 0.00 eV for La and −1.63 eV for Zr, in equilibrium with elemental La and solid LaB₄ from the Materials Project. The higher the heat at saturation, the less dissolves there. The other elements' sites weren't calculated, and may be cheaper.", "Relaxing moves the nearest atoms: 12 B by 0.08 Å outwards. The La stays on the site, and as nearest neighbours has 12 B at 2.63 Å. By the cell's stress and the host's bulk modulus, each atom of La would swell the crystal by 11.7 Å³, or 114% of a mean atom's volume. For the fixed cell's strain, 0.08 eV has been taken off its energy there. For a large misfit, larger cells changed the heats by up to 0.2 eV in our three tests, and may change them by more. This state has no moments, and no run started with one on the solute.", "Its binding energy with a vacancy of Zr at 3.17 Å is −0.13 eV, so they repel. There the La, which is on Zr, moves 0.15 Å towards the empty site. With other neighbours it is 0.52 eV for B at 2.55 Å and −0.61 eV for Zr at 3.55 Å. Each is counted from the solute and the vacancy in cells of their own, with every cell corrected for its strain. A lone vacancy takes 2.25 eV on Zr and 3.43 eV on B, in the growth for which the heat of solution is given. A kind that takes over 0.3 eV more than the cheapest is rare, and its binding doesn't count.", "No site between the atoms was calculated. Each cell was relaxed again after the La, or a lone vacancy's neighbour, had been pushed 0.3 Å off its place, so that no symmetry could hold it. That gained no more than 0.02 eV. A lower form may still have been missed. Zero-point motion and the entropy of vibrations are left out."]}, "run_times": {"this_property": ["Choice of a supercell: 4 s on 16 vCPUs (AMD EPYC).", "r²SCAN single point, 3 runs (3 atoms, 18×18×18 k-mesh): 7 to 8 s each on 4 vCPUs (AMD EPYC), summing to 22 s.", "r²SCAN single point, 12 runs: from 19 s (81 atoms, 3×3×3 k-mesh, spin-polarised) to 2.5 min (80 atoms, 6×6×6 k-mesh) on 16 vCPUs (AMD EPYC), summing to 11 min.", "r²SCAN relaxation in a fixed cell, 18 runs (3×3×3 k-mesh): from 16 s (81 atoms, 5 steps) to 58 s (80 atoms, 6 steps) on 16 vCPUs (AMD EPYC), summing to 11 min.", "Together these used 5.8 vCPU-hours.", "Its runs, timed or not, include those on the perfect crystal, but not any shared ones behind its elements' energies and its competing phases."]}}